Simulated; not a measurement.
{"formula": "La(CN2)F", "space_group": "Cmcm", "property": "surface energy and band edges", "of": {"face": "(1 0 0)", "termination": "LaCN2F, with LaCN2F at 1.94 Å beneath it as cut"}, "method": {"name": "r²SCAN on a slab, with HSE06 for the band edges that are marked so", "program": "dft", "known_error": "In our tests on ten faces, ionisation energies were on average 0.4 eV off in HSE06 and 0.8 in r²SCAN, and up to 1.1 and 1.7 too low (MgO), and seven faces' affinities 0.3 and 0.4 eV off on average, and up to 0.9 and 1.2; the surface energy is untested."}, "notes": ["The cut breaks 11.7 La–N (2.60 Å) and 5.8 La–F (2.58 Å) bonds per nm², for the two new faces together.", "The slab is bare and stoichiometric. A learned potential (PET-OMat) chose its cut and starting positions, from which r²SCAN relaxed it, with its middle held. A reconstruction may have been missed.", "The remaining notes are on the crystal's structure and ground state.", "The gap in r²SCAN is typically 20 to 30% too narrow, by our tests."], "structure": {"cell": {"a": 3.877, "b": 8.736, "c": 7.84}, "sites": [["La", "4c", 0, 0.2774, 0.25], ["C", "4a", 0, 0, 0], ["N", "8f", 0, 0.1316, 0.5525], ["F", "4c", 0, 0.5822, 0.25]], "relaxed_in": "r²SCAN", "starting_structure": "a calculated one from the Materials Project", "slab": {"atoms": 90, "thickness_A": 17.4, "surface_cell": {"a": 7.84, "b": 8.74, "gamma": 90.0}}}, "values": {"surface_energy_J_per_m2": 0.77, "ionisation_energy_eV": 4.97, "electron_affinity_eV": 1.84, "ionisation_energy_hse06_eV": 5.43, "electron_affinity_hse06_eV": 1.48, "gap_at_face_eV": 3.12, "tensile_surface_stress_averaged_over_directions_N_per_m": 0.7, "outer_atoms_move_out_from_slab_middle_A": {"C": 0.09, "N": 0.07, "La": -0.23, "F": -0.18}}, "ground_state": {"method": "r²SCAN", "program": "dft", "energy_above_hull_meV_per_atom": 0, "magnetic_order": "none"}, "run_times": {"this_property": ["The learned potential PET-OMat, first guess at the structure, which DFT may not use (10 atoms): 9 s on 4 vCPUs (AMD EPYC).", "The learned potential PET-OMat, screening and relaxations of candidate slabs, 3 runs (at most 128 atoms): from 2.3 min (1 face) to 13 min (15 faces) on 16 vCPUs (AMD EPYC), summing to 19 min.", "r²SCAN relaxation in a fixed cell, 6 runs (cell with vacuum): from 18 s (30 atoms, 15 k-points, 8 steps) to 60 s (60 atoms, 6 k-points, 9 steps) on 16 vCPUs (AMD EPYC), summing to 3.9 min.", "r²SCAN single point, 6 runs: from 5 s (10 atoms, 108 k-points) to 39 s (60 atoms, 4 k-points, cell with vacuum) on 4 vCPUs (AMD EPYC), summing to 1.9 min.", "r²SCAN single point, 6 runs (cell with vacuum): from 13 s (60 atoms, 9 k-points) to 59 s (100 atoms, 9 k-points) on 16 vCPUs (AMD EPYC), summing to 2.4 min.", "r²SCAN single point with band energies, 3 runs (cell with vacuum): from 34 s (50 atoms, 18 k-points, bands at 26 k-points) to 2.3 min (100 atoms, 9 k-points, bands at 14 k-points) on 16 vCPUs (AMD EPYC), summing to 3.8 min.", "r²SCAN single point with band energies, 2 runs (10 atoms, bands at 1 k-point): 4 s (81 k-points) and 6 s (75 k-points) on 4 vCPUs (AMD EPYC).", "HSE06 single point with band energies (10 atoms, 75 k-points, bands at 1 k-point): 11 s on 16 vCPUs (AMD EPYC).", "HSE06 single point, 3 runs (cell with vacuum): from 5.8 min (30 atoms, 8 k-points) to 1.9 h (60 atoms, 4 k-points) on 16 vCPUs (AMD EPYC), summing to 2.4 h.", "Together these used 46 vCPU-hours.", "These runs were for 3 cuts of its faces together."]}}